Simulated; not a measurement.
{"formula": "NH6AsO4", "space_group": "I-42d", "property": "the elastic constants, and the bulk, shear and Young's moduli", "method": {"name": "small strains, starting from the crystal as relaxed in rev-vdW-DF2", "program": "VASP 6.6.1", "run_in": "rev-vdW-DF2", "as_run": ["VASP strained the relaxed crystal, in rev-vdW-DF2."], "in_general": "The cell is strained slightly along each independent direction, its atoms are relaxed, and the elastic constants are read from the stresses, in the ground state's own method and magnetic order. The moduli are Hill's means for a dense polycrystal at 0 K. They say how a perfect crystal gives at first, and nothing of when it yields or breaks. Our DFT code, VASP or ABINIT gives the forces and stresses, and our own scripts fit the constants to them. Outside our DFT code they also relax the atoms, and they correct VASP's stress for its cutoff.", "caveats": ["In the real crystal, the H of each of the shortest hydrogen bonds lies in one of two places at random. Here it lies midway between them."]}, "notes": ["VASP strained the relaxed crystal, in rev-vdW-DF2."], "caution": "Some of these results are doubtful; see the notes after them.", "structure": {"cell": {"a": 7.618, "c": 7.817}, "sites": [["N", "4a", 0, 0, 0], ["H", "8d", 0.3437, 0.25, 0.125], ["H", "16e", 0.0191, 0.6114, 0.325], ["As", "4b", 0, 0, 0.5], ["O", "16e", 0.0909, 0.6621, 0.8724]], "relaxed_in": "rev-vdW-DF2", "starting_structure": "a calculated one from the Materials Project"}, "values": {"bulk_modulus_in_GPa": null, "shear_modulus_in_GPa": null, "Young's_modulus_in_GPa": null}, "notes_on_the_results": {"notes": ["Stiffness: a strain of about 1% moves atoms by up to 0.22 Å, and that cell ends about 5 meV per atom below the relaxed crystal. So the crystal is unstable, or only a small barrier keeps it from a lower structure, and there are no reliable elastic constants. Atoms of the site H1 move furthest, one of them roughly along b, under the strain ε₃ = +1%, ε₆ = −1.5% (x along a and y in the plane of a and b).", "A linear fit to the stresses all the same gives, in GPa, C₁₁ = 81.3, C₁₂ = 23.4, C₁₃ = 22.5, C₃₃ = 26.8, C₄₄ = 9.1, C₆₆ = −5.4 (atoms relaxed under strains of about 1%, x along a and y in the plane of a and b). By those the crystal would be mechanically unstable. These numbers may be far off, and don't count as results.", "That fit includes the lower structure's stress, so its numbers aren't this crystal's."]}, "run_times": {"this_calculation": ["The learned potential PET-OMat, finite-difference Hessian to precondition DFT's relaxation, 4 runs (24 atoms): 12 to 14 s each on 4 vCPUs (Intel Xeon), summing to 52 s.", "VASP, rev-vdW-DF2 relaxation in a fixed cell for the elastic constants, 4 runs (24 atoms, 5×5×5 k-mesh): from 7.7 min (12 steps) to 26 min (16 steps) on 32 vCPUs, summing to 58 min.", "Together these used 31 vCPU-hours."]}}